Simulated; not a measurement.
{"formula": "YSbSe3", "space_group": "P2_1/m", "property": "point defect", "of": {"defect": "Y vacancy"}, "method": {"name": "r²SCAN+rVV10 supercell at one k-point, searched from several starting structures in PBEsol, corrected for its size, and set against HSE06's band edges", "program": "VASP 6.6.1, with our DFT code for the band edges and the permittivity, and pydefect 0.10.1 for the correction"}, "notes": ["Charges from +1 to −3 were calculated, in a supercell of 50 atoms whose images lie 10.9 Å apart. There, at one mean-value k-point, away from Γ, VASP relaxed 33 defect structures with PBEsol, and then, with r²SCAN+rVV10, the best at each charge that the defect held. A relaxation stops, often at its first step in the second functional, once it is predicted to gain under 4 meV more in the first or 8 meV in the second, and that gain is counted. One that runs out of steps may have up to 50 meV left. The size correction (after Kumagai and Oba) uses a static permittivity of 8 to 28 by axis.", "At a charge of −1 or above, the vacancy's holes can bond the anions around it in many ways. So further starting structures brought those anions together, or moved one towards the empty site. The most promising new structures, if any, were also relaxed in r²SCAN+rVV10, and count where it finds them clearly lower. A still lower one isn't ruled out.", "Only the nearest neighbours are listed, so longer bonds may be left out.", "The remaining notes are on the crystal's structure and ground state.", "Without spin–orbit coupling, a narrow gap in r²SCAN+rVV10 of a compound of Sb, Te, Hg or Tl can be too wide as well as too narrow."], "caution": "Some of these results are doubtful; see the notes after them.", "structure": {"cell": {"a": 7.237, "b": 4.044, "c": 9.69, "beta": 90.37}, "sites": [["Y", "2e", 0.0745, 0.25, 0.1839], ["Sb", "2e", 0.4128, 0.25, 0.7979], ["Se", "2e", 0.1, 0.25, 0.6569], ["Se", "2e", 0.4211, 0.25, 0.3424], ["Se", "2e", 0.7718, 0.25, 0.9921]], "relaxed_in": "r²SCAN+rVV10", "starting_structure": "a calculated one from the Alexandria database"}, "values": {"host_band_gap_eV": 1.33, "stable_charges": [1, -3], "further_charges_may_be_stable": true, "transition_levels": [{"charges": "+1/-3", "above_valence_band_eV": 0.23, "below_conduction_band_eV": 1.11}], "formation_energy_with_fermi_level_at_valence_band_top_eV": {"+1": 1.63, "-1": 2.35, "-3": 2.53}, "formation_energy_with_fermi_level_in_mid_gap_eV": 0.53, "growth_for_these_energies": {"favours_the_defect": "most", "chemical_potentials_from_elements_at_0_K_eV": {"Y": -5.13}, "in_equilibrium_with": ["the phases into which the crystal would decompose, in its place", "solid Y₂Se₃ from the Materials Project", "solid Y₈Se₁₅ (structure by analogy)"]}, "opposite_growth": {"chemical_potentials_from_elements_at_0_K_eV": {"Y": -4.76}, "in_equilibrium_with": ["the phases into which the crystal would decompose, in its place", "elemental Sb", "solid Sb₂Se₃ from the Materials Project", "solid Y₂Se₃ from the Materials Project"], "adds_to_formation_energy_eV": 0.37}}, "ground_state": {"method": "r²SCAN+rVV10", "program": "our DFT code", "energy_above_hull_meV_per_atom": 30, "magnetic_order": "none"}, "notes_on_the_results": {"notes": ["Aligned by the mean electrostatic potential, HSE06's valence-band top lies 0.14 eV below r²SCAN+rVV10's, and its conduction-band bottom 0.16 eV above r²SCAN+rVV10's, whose gap is 1.03 eV with the supercell's settings. These values leave out spin–orbit coupling, which narrows the ground state's gap by 0.05 eV. Unless it is said below, a deep level stays put while those edges move, so its depth changes by that edge's shift.", "The level (+1/−3) is where those two charges cross, but the charge 0 may be stable between them, since its hole might trap itself in so polar a crystal, and no distortion that would trap it was calculated. The charge of +1 may not be stable at all, since the state at a charge of 0 may lie lower.", "At a charge of −3, its 6 nearest Se (at first 2.84 to 2.93 Å away) move about 0.1 Å outwards. At a charge of +1, one Se atom nearby moves 2.8 Å, into the empty site, and then has 2 Se at 2.40 Å.", "At a charge of −1 it or the atoms near it can rearrange, but the best such structure that was found misses being stable by 0.27 eV where it comes nearest: its 6 nearest Se (at first 2.84 to 2.93 Å away) move by up to 0.3 Å outwards and 0.8 Å inwards, and two Se have formed a bond of 2.44 Å.", "These energies put the crystal 30 meV per atom above its competing phases of other formulas, so it is taken as level with them, which narrows the chemical potentials' range or fixes them.", "These further numbers aren't settled. By r²SCAN+rVV10's own states, at +1, 0, −1 and −3, without the trapped one, (0/−1) lies 0.06 eV inside the valence band, and (+1/−3) lies 0.23 eV above the valence-band top. The distortion that traps the hole costs 0.50 eV, so that its light would peak at 0.74 eV.", "With the Fermi level at the valence-band top, the formation energy is 2.43 eV at a charge of −2. By these runs that charge is never stable.", "With the Fermi level less than 0.49 eV below the conduction-band bottom its energy is below zero, so it would form until it had pushed the Fermi level back."], "on_the_method": {"known_error": "This sort of defect wasn't checked systematically, but donors' levels deeper than 0.1 eV were 0.4 eV from measured ones on average, and anion vacancies' 0.6 eV; formation energies were 0.5 eV off for Schottky and Frenkel pairs, nearly all in halides, and a like calculation of neutral oxygen vacancies was 0.8 eV off."}}, "run_times": {"this_property": ["Our DFT code, r²SCAN single point, 2 runs (10 atoms): 13 s (36 k-points) and 20 s (140 k-points) on 4 vCPUs (AMD EPYC).", "Our DFT code, r²SCAN single point with band energies (10 atoms, 36 k-points, bands at 86 k-points): 12 s on 16 vCPUs (AMD EPYC).", "Our DFT code, r²SCAN single point with band energies, 2 runs (10 atoms, 36 k-points): 12 s (bands at 22 k-points) and 22 s (bands at 29 k-points) on 4 vCPUs (AMD EPYC).", "Our DFT code, HSE06 single point with band energies (10 atoms, 72 k-points, bands at 3 k-points): 4.0 min on 16 vCPUs (Intel Xeon).", "Our DFT code, r²SCAN single point with band energies (10 atoms, 72 k-points, bands at 4 k-points): 11 s on 4 vCPUs (Intel Xeon 6975P-C).", "Our DFT code, r²SCAN DFPT Γ-point phonons, permittivity and Born charges with their ground state (10 atoms, 96 k-points, further k-points of its own for the field's response): 68 s on 16 vCPUs (AMD EPYC).", "pydefect, finite-size charge corrections, 42 runs: 2 to 6 s each on 4 vCPUs, summing to 1.9 min.", "Its runs, timed or not, include those on the perfect crystal, and any on an element, but not those behind its hull of competing phases."]}}